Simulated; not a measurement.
{"material": "amorphous SiO₂/largely crystalline HfO₂ with an oxide layer of 75% Dy and 25% Sc", "family": "dipole layers between amorphous silica and largely crystalline hafnia", "design": {"dopant": "Sc", "codopant": "Dy", "share": 75}, "added_cations_1e14_per_cm2": {"Dy": 5.44, "Sc": 1.81}, "method": "Learned potentials made this structure. NEP89 quenched the two films, and PET-MAD relaxed them, and then, with every mass set to 25 u, melted the middle of the stack at 5000 K, held it at 3200 K for 4.5 ps, cooled it to 1400 K in 9 ps and then to 100 K, and relaxed it. r²SCAN in our DFT code at 500 eV (PAW, Γ point, dipole correction) then relaxed it for up to 12 steps, towards 0.12 eV/Å. Atoms tagged 0 stayed where the potentials put them, and those tagged 2 moved as one body. The undoped stacks' and crystalline oxides' values were calculated beforehand in our DFT code, with the same PAW files. A threshold shift is the vacuum step of a blank, which is the same stack with a layer of HfO₂, less this stack's. The learned potential is poor for open 4f shells, so it melted Y in place of Dy, and only the DFT relaxation tells the two apart. There Dy is trivalent, with its 4f electrons held in the core, so their levels are left out of the gap.", "check_against_measurements": "This method missed its check: for six elements, differences between mean shifts were 0.32 V off, where 0.25 was allowed and predicting no change gives 0.44. That supports a large change's direction, and not its size. The other quantities are unchecked. Measured with Dy alone, in other stacks: about −0.25 V from a 1 nm cap, of which an unknown share reached the interface (Van Elshocht et al., Journal of Vacuum Science and Technology B 27, 209, 2009). Measured with Sc alone, in other stacks: −0.05 V for a whole film of its oxide, with fixed charge taken out (Adachi et al., ECS Transactions 11(4), 157, 2007).", "limits": "There is no silicon channel, gate metal or fixed charge, and the layer was put at the interface by hand. The potentials have no explicit long-range electrostatics. PET-MAD's energies favour large dipoles more than r²SCAN's do, so it probably exaggerates differences between layers. The slab's free faces can set its gap. The melt's height is fixed by an assumed volume for each oxide, which the added thickness mostly repeats.", "note": "This is one small glass. Its step scatters from glass to glass by 0.6 to 1.2 V, depending on the layer, so only the mean of many is a prediction. A state's shares are as our DFT code divides it among the atoms, and another division would give other shares.", "caution": "Some of these results are doubtful; see the notes after them.", "zero_of_the_shifts": "The blank only adds HfO₂ to HfO₂, which should shift nothing, yet its vacuum step lies 0.26 ± 0.05 V from that of the stack with no layer, for an unknown cause. So the zero of these shifts is unsure by about that much, and those from the blank were mostly more negative than the measured ones.", "threshold_shift_of_all_cells_V": {"mean": -0.432, "standard_error": 0.078, "cells": 127, "mean_from_the_stack_with_no_layer": -0.169}, "r2SCAN": {"vacuum_step_hafnia_less_silica_eV": 0.674, "slab_gap_eV": 3.422, "highest_filled_state_shares": {"O": 0.95, "Si": 0.0, "Hf": 0.04, "Dy": 0.0, "Sc": 0.0}, "lowest_empty_state_shares": {"O": 0.72, "Si": 0.23, "Hf": 0.01, "Dy": 0.04, "Sc": 0.01}, "threshold_shift_V": -1.728, "largest_force_left_eV_per_angstrom": 0.128, "dopants": {"Dy": {"effective_coordination_number": 5.09, "oxygen_bond_angstrom": 2.242, "share_of_its_oxygens_on_Si": 0.15, "share_of_its_oxygens_on_Hf": 0.73}, "Sc": {"effective_coordination_number": 4.38, "oxygen_bond_angstrom": 2.047, "share_of_its_oxygens_on_Si": 0.0, "share_of_its_oxygens_on_Hf": 0.8}}, "Si_O_Si_bridges": 47, "oxygens_on_one_Si": 2, "O_O_bonds": 0}, "structure_from_the_learned_potentials": {"cell_angstrom": [10.5, 10.5, 29.0], "elements": "O Si O O O Si Si Si Si O O Si O O Si O O Si O O O Si O O O O O Si Si Si O O O O O Si O Si O Si O O O Si Si O O O Si Si O O Si O Si O O O O O O Si O O Si O O O O O O Si Hf O O Hf O Hf O Hf O O Hf O Hf O O O O O Hf Hf Hf O O Hf O O O Hf O Hf O Hf O O O O Hf Hf Hf Hf O Hf O O O Hf O O O O O Hf O Hf O O O O Hf O O O O Hf O O O O O Hf O O Dy Sc O O O Dy Dy O O Sc O Dy O Dy O Dy O O O O", "tags": "00010110100001111010110111100011010001011100000110011110100001100101011122221121112222111111222122112222111122111222211221212211111221112122221111111111111111111111", "positions_angstrom": [[9.705, 2.914, 5.201], [5.353, 4.503, 6.612], [2.316, 9.972, 5.726], [6.306, 3.577, 10.432], [0.91, 6.389, 7.541], [9.197, 5.837, 11.804], [5.136, 10.497, 11.629], [0.956, 6.766, 5.942], [1.358, 6.98, 11.576], [6.154, 0.969, 7.807], [7.594, 1.298, 5.639], [10.492, 2.656, 8.351], [0.578, 3.699, 7.256], [7.712, 8.309, 10.681], [5.011, 2.695, 10.787], [1.421, 7.143, 9.972], [2.144, 10.017, 10.135], [9.18, 1.547, 5.977], [5.276, 10.11, 10.047], [6.654, 5.392, 6.232], [1.508, 3.054, 11.274], [2.23, 9.753, 11.741], [1.204, 1.643, 8.729], [0.924, 10.438, 12.428], [7.808, 8.137, 13.66], [5.461, 1.577, 11.857], [10.027, 4.464, 12.032], [7.882, 5.614, 7.238], [3.874, 9.891, 6.262], [2.011, 6.292, 8.727], [10.375, 6.957, 12.199], [6.337, 6.242, 9.861], [5.508, 2.968, 6.095], [2.171, 5.565, 11.971], [10.183, 0.298, 5.628], [0.75, 9.684, 6.191], [4.953, 0.424, 5.559], [7.75, 7.048, 9.615], [9.308, 1.839, 7.576], [2.487, 4.285, 10.932], [10.131, 10.482, 10.115], [3.945, 3.778, 11.381], [0.666, 5.363, 5.119], [6.073, 1.426, 6.241], [3.725, 6.947, 6.424], [9.153, 5.271, 6.393], [5.13, 4.514, 8.233], [2.315, 4.833, 9.425], [10.379, 3.152, 11.227], [10.303, 4.247, 5.934], [4.221, 5.457, 5.967], [9.917, 3.31, 9.694], [0.967, 0.076, 9.154], [8.768, 10.049, 12.406], [6.327, 4.715, 9.304], [3.804, 10.355, 7.826], [9.729, 1.872, 11.927], [2.442, 7.147, 5.488], [4.506, 8.368, 6.187], [0.769, 9.697, 7.824], [0.193, 8.203, 5.725], [7.62, 8.858, 12.235], [6.181, 9.599, 12.422], [7.91, 7.113, 7.888], [4.909, 0.551, 8.776], [2.211, 8.191, 12.186], [7.689, 4.542, 8.459], [4.369, 1.932, 9.5], [3.37, 6.848, 8.021], [3.652, 10.296, 12.245], [8.976, 6.155, 10.207], [10.005, 0.307, 11.704], [0.975, 6.561, 23.442], [0.966, 2.559, 21.874], [0.974, 5.084, 22.059], [4.473, 1.307, 23.455], [9.728, 3.748, 20.068], [2.724, 10.242, 18.338], [2.724, 5.411, 23.875], [0.956, 2.316, 19.7], [6.282, 9.518, 15.929], [4.718, 6.434, 14.263], [6.222, 3.97, 22.349], [6.224, 0.159, 23.881], [0.971, 1.304, 23.454], [7.97, 10.338, 22.06], [6.319, 1.135, 19.452], [2.796, 9.011, 20.111], [4.138, 1.21, 17.629], [9.747, 6.456, 19.969], [6.28, 5.431, 17.81], [6.209, 0.057, 17.667], [7.973, 6.56, 23.445], [4.469, 7.808, 21.867], [0.973, 10.339, 22.053], [9.718, 5.005, 18.419], [2.721, 2.601, 23.829], [7.968, 2.561, 21.869], [4.629, 9.214, 18.205], [9.656, 10.204, 18.401], [6.225, 7.85, 23.822], [7.972, 1.309, 23.453], [4.474, 10.335, 22.066], [2.723, 3.969, 22.353], [0.897, 1.045, 17.802], [8.264, 1.162, 17.683], [9.226, 1.628, 15.212], [0.933, 8.996, 18.374], [6.222, 9.222, 22.35], [9.722, 9.225, 22.339], [7.974, 2.769, 16.328], [2.709, 5.14, 18.58], [7.778, 3.754, 18.189], [4.473, 6.555, 23.45], [2.716, 7.853, 23.82], [9.715, 2.605, 23.831], [7.968, 7.81, 21.86], [0.916, 7.562, 19.816], [2.692, 6.47, 20.042], [9.724, 5.416, 23.873], [4.472, 5.084, 22.06], [6.299, 3.634, 20.298], [9.723, 7.856, 23.81], [4.521, 7.76, 19.723], [4.469, 2.557, 21.87], [2.721, 9.221, 22.345], [6.243, 1.632, 16.209], [2.136, 6.843, 15.393], [2.675, 3.805, 20.167], [9.672, 8.984, 20.162], [7.898, 7.681, 19.689], [9.724, 0.161, 23.871], [6.223, 5.409, 23.873], [9.711, 1.195, 19.837], [4.498, 4.008, 17.968], [7.862, 2.388, 19.748], [2.718, 0.159, 23.874], [6.146, 6.448, 19.566], [7.972, 5.088, 22.058], [0.975, 7.81, 21.856], [6.22, 2.602, 23.824], [9.721, 3.972, 22.354], [2.578, 1.164, 19.821], [8.199, 6.282, 18.064], [2.941, 5.358, 14.267], [4.574, 2.761, 16.38], [0.963, 6.308, 18.021], [2.607, 9.332, 16.452], [6.2, 8.828, 20.318], [8.269, 9.984, 15.086], [4.501, 2.408, 19.693], [9.677, 4.036, 16.466], [6.515, 4.213, 15.822], [1.039, 8.116, 16.485], [7.831, 9.219, 18.326], [4.426, 7.989, 16.095], [2.816, 3.397, 15.425], [0.738, 2.55, 16.201], [9.846, 9.258, 16.303], [6.801, 6.097, 14.475], [7.878, 5.709, 12.635], [6.276, 6.82, 16.45], [4.088, 6.575, 17.892], [1.151, 3.697, 18.136]]}, "structure_after_r2SCAN": {"cell_angstrom": [10.5, 10.5, 29.0], "elements": "O Si O O O Si Si Si Si O O Si O O Si O O Si O O O Si O O O O O Si Si Si O O O O O Si O Si O Si O O O Si Si O O O Si Si O O Si O Si O O O O O O Si O O Si O O O O O O Si Hf O O Hf O Hf O Hf O O Hf O Hf O O O O O Hf Hf Hf O O Hf O O O Hf O Hf O Hf O O O O Hf Hf Hf Hf O Hf O O O Hf O O O O O Hf O Hf O O O O Hf O O O O Hf O O O O O Hf O O Dy Sc O O O Dy Dy O O Sc O Dy O Dy O Dy O O O O", "tags": "00010110100001111010110111100011010001011100000110011110100001100101011122221121112222111111222122112222111122111222211221212211111221112122221111111111111111111111", "positions_angstrom": [[9.705, 2.914, 5.201], [5.353, 4.503, 6.612], [2.316, 9.972, 5.726], [6.305, 3.588, 10.423], [0.91, 6.389, 7.541], [9.226, 5.877, 11.718], [5.163, 10.51, 11.626], [0.956, 6.766, 5.942], [1.379, 7.015, 11.559], [6.154, 0.969, 7.807], [7.594, 1.298, 5.639], [10.492, 2.656, 8.351], [0.578, 3.699, 7.256], [7.735, 8.346, 10.62], [5.011, 2.704, 10.769], [1.449, 7.172, 9.951], [2.179, 10.04, 10.107], [9.18, 1.547, 5.977], [5.286, 10.121, 10.038], [6.654, 5.392, 6.232], [1.511, 3.068, 11.255], [2.254, 9.79, 11.719], [1.204, 1.643, 8.729], [0.947, 10.493, 12.379], [7.893, 8.097, 13.557], [5.475, 1.596, 11.838], [10.059, 4.513, 11.989], [7.882, 5.614, 7.238], [3.874, 9.891, 6.262], [2.011, 6.292, 8.727], [10.386, 6.995, 12.145], [6.363, 6.257, 9.843], [5.508, 2.968, 6.095], [2.195, 5.595, 11.904], [10.183, 0.298, 5.628], [0.75, 9.684, 6.191], [4.953, 0.424, 5.559], [7.778, 7.067, 9.598], [9.308, 1.839, 7.576], [2.484, 4.298, 10.903], [10.142, 10.476, 10.091], [3.945, 3.794, 11.342], [0.666, 5.363, 5.119], [6.073, 1.426, 6.241], [3.725, 6.947, 6.424], [9.153, 5.271, 6.393], [5.13, 4.514, 8.233], [2.301, 4.821, 9.388], [10.382, 3.186, 11.205], [10.303, 4.247, 5.934], [4.221, 5.457, 5.967], [9.927, 3.351, 9.666], [0.979, 0.076, 9.153], [8.781, 10.079, 12.353], [6.331, 4.73, 9.307], [3.804, 10.355, 7.826], [9.713, 1.901, 11.853], [2.442, 7.147, 5.488], [4.506, 8.368, 6.187], [0.769, 9.697, 7.824], [0.193, 8.203, 5.725], [7.654, 8.864, 12.193], [6.216, 9.605, 12.384], [7.91, 7.113, 7.888], [4.909, 0.551, 8.776], [2.229, 8.231, 12.151], [7.689, 4.542, 8.459], [4.371, 1.938, 9.48], [3.37, 6.848, 8.021], [3.67, 10.34, 12.222], [9.052, 6.199, 10.112], [10.016, 0.338, 11.674], [1.104, 6.634, 23.173], [1.096, 2.632, 21.605], [1.104, 5.157, 21.789], [4.602, 1.38, 23.186], [9.865, 3.807, 19.808], [2.856, 10.268, 18.044], [2.854, 5.483, 23.605], [1.099, 2.351, 19.415], [6.384, 9.48, 15.685], [4.827, 6.509, 14.114], [6.351, 4.043, 22.079], [6.354, 0.231, 23.612], [1.1, 1.376, 23.185], [8.1, 10.41, 21.791], [6.54, 1.222, 19.102], [2.925, 9.062, 19.826], [4.311, 1.224, 17.365], [9.901, 6.509, 19.712], [6.427, 5.354, 17.707], [6.344, 0.08, 17.372], [8.102, 6.632, 23.176], [4.599, 7.88, 21.598], [1.102, 10.412, 21.784], [9.908, 5.047, 18.164], [2.851, 2.673, 23.56], [8.097, 2.633, 21.6], [4.775, 9.241, 17.945], [9.796, 10.18, 18.08], [6.354, 7.923, 23.553], [8.101, 1.381, 23.184], [4.603, 10.408, 21.797], [2.852, 4.041, 22.084], [1.064, 1.062, 17.493], [8.395, 0.89, 17.024], [9.441, 1.739, 14.833], [1.08, 9.014, 18.09], [6.352, 9.295, 22.081], [9.851, 9.297, 22.07], [8.122, 2.77, 15.979], [2.844, 5.182, 18.346], [7.893, 3.647, 17.862], [4.603, 6.628, 23.18], [2.846, 7.926, 23.551], [9.844, 2.677, 23.562], [8.098, 7.883, 21.591], [1.062, 7.612, 19.564], [2.815, 6.5, 19.817], [9.853, 5.488, 23.603], [4.601, 5.156, 21.79], [6.422, 3.751, 19.986], [9.852, 7.928, 23.541], [4.645, 7.813, 19.474], [4.599, 2.629, 21.6], [2.851, 9.294, 22.076], [6.374, 1.618, 15.856], [2.041, 6.718, 15.071], [2.812, 3.825, 19.898], [9.821, 9.049, 19.892], [8.034, 7.706, 19.449], [9.853, 0.233, 23.601], [6.352, 5.481, 23.604], [9.775, 1.287, 19.385], [4.643, 4.015, 17.707], [8.001, 2.496, 19.545], [2.847, 0.231, 23.604], [6.259, 6.493, 19.347], [8.102, 5.16, 21.788], [1.104, 7.882, 21.587], [6.349, 2.674, 23.555], [9.85, 4.045, 22.084], [2.71, 1.2, 19.525], [8.316, 6.212, 17.889], [3.108, 5.331, 14.094], [4.754, 2.768, 16.091], [1.108, 6.322, 17.778], [2.775, 9.292, 16.171], [6.332, 8.889, 20.043], [8.424, 10.101, 14.979], [4.635, 2.426, 19.416], [9.802, 4.059, 16.228], [6.625, 4.151, 15.474], [1.191, 8.101, 16.213], [7.984, 9.165, 18.05], [4.658, 8.033, 15.92], [2.981, 3.38, 15.171], [0.897, 2.592, 15.922], [10.028, 9.243, 16.024], [6.881, 6.079, 14.353], [7.845, 5.723, 12.413], [6.403, 6.733, 16.33], [4.169, 6.62, 17.667], [1.305, 3.714, 17.862]]}, "notes_on_the_results": {"known_limit": "Where our DFT code holds a lanthanide's 4f shell in the core, it uses pslibrary's PAW files with an added f projector. That projector was set by agreement with VASP, so a repeat in VASP isn't wholly independent. "}, "run_times": ["melt and quench of 2 cells with the learned potential PET-MAD, 64 runs (164 atoms): 2,870 to 5,125 s each on 4 vCPUs (AMD EPYC).", "r²SCAN relaxation in our DFT code, 128 runs (164 atoms): 122 to 1,159 s each on 16 vCPUs (AMD EPYC, Intel Xeon).", "HSE06 single point in our DFT code, 4 runs (164 atoms): 461 to 818 s each on 16 vCPUs (AMD EPYC, Intel Xeon)."]}